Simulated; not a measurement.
{"formula": "C4H6N2O4", "space_group": "P-1", "property": "orbital make-up of the electronic states", "method": {"name": "r²SCAN+rVV10, with Löwdin's projections of the states", "program": "our DFT code", "known_error": "In our tests on 61 crystals, our DFT code and VASP agreed within 0.05 eV on a centre and 1 point on a share nine times in ten, but another choice of orbitals often changes a share by 10 to 60% of itself, and typically moves a centre by 0.1 eV, or by 0.3 for an early metal's d and 0.7 for a metal's p."}, "notes": ["Our DFT code projects the states on free atoms' orbitals, made orthogonal by Löwdin's method, and our own script averages over energy, so counts and shares are approximate.", "A shell's centre is the mean energy of the middle 80% of its filled states, over all its element's atoms, and its marks are the means around their 10% and 90% points. Its count includes its share of the bonds, so a formally empty shell has one too.", "What a shell has below the lowest energy that is counted, as in the 2s bands of N, O and F, is left out, so its count can be short.", "Energies are from the valence-band top, and states are counted down to −12 eV. A shell may have gaps between its marks, so its centre is a mean and needn't be a level. Weight in a distant band can pull a mark far out, and the centre too.", "The shares of the highest filled and the lowest empty state are means over any states that are degenerate with them. Those within 0.3 eV can differ, since a flatter band nearby can outweigh that state.", "The rest of the states lies in shells that aren't named, such as most elements' outer s, or in no orbital, as between the atoms.", "The remaining notes are on the crystal's structure and ground state.", "In a crystal of molecules, the gap in r²SCAN+rVV10 was typically 35 to 45% narrower than by G₀W₀ in our tests."], "structure": {"cell": {"a": 5.39, "b": 7, "c": 8.093, "alpha": 69.3, "beta": 87.58, "gamma": 73.84}, "sites": [["C", "2i", 0.0056, 0.3929, 0.249], ["C", "2i", 0.092, 0.5955, 0.2068], ["C", "2i", 0.3358, 0.7574, 0.5885], ["C", "2i", 0.382, 0.783, 0.0648], ["H", "2i", 0.0926, 0.9446, 0.7027], ["H", "2i", 0.2275, 0.9203, 0.9868], ["H", "2i", 0.268, 0.4776, 0.6064], ["H", "2i", 0.3402, 0.0472, 0.5906], ["H", "2i", 0.4313, 0.8045, 0.185], ["H", "2i", 0.4517, 0.2443, 0.0131], ["O", "2i", 0.0218, 0.2615, 0.7431], ["O", "2i", 0.1099, 0.2537, 0.1905], ["O", "2i", 0.2954, 0.5927, 0.1115], ["O", "2i", 0.4734, 0.277, 0.4996], ["N", "2i", 0.1986, 0.6047, 0.6466], ["N", "2i", 0.252, 0.928, 0.6328]], "relaxed_in": "r²SCAN+rVV10", "starting_structure": "a measured one from the Crystallography Open Database"}, "values": {"filled_shells": {"C 2p": {"electrons_per_atom": 2.1, "centre_eV": -5.44, "lower_mark_eV": -9.2, "upper_mark_eV": -2.6}, "H 1s": {"electrons_per_atom": 0.6, "centre_eV": -5.96, "lower_mark_eV": -9.8, "upper_mark_eV": -2.2}, "O 2p": {"electrons_per_atom": 4.5, "centre_eV": -3.19, "lower_mark_eV": -6.9, "upper_mark_eV": -0.4}, "N 2p": {"electrons_per_atom": 4.0, "centre_eV": -5.13, "lower_mark_eV": -9.9, "upper_mark_eV": -0.5}}, "shares_within_0.3_eV_of_the_valence_band_top_percent": {"O 2p": 72, "N 2p": 19, "C 2p": 5, "the rest": 4}, "shares_within_0.3_eV_of_the_conduction_band_bottom_percent": {"C 2p": 47, "O 2p": 40, "N 2p": 9, "H 1s": 1, "the rest": 4}, "shares_of_the_highest_filled_state_percent": {"O 2p": 80, "N 2p": 10, "C 2p": 6, "the rest": 4}, "shares_of_the_lowest_empty_state_percent": {"C 2p": 48, "O 2p": 40, "N 2p": 9, "the rest": 3}}, "ground_state": {"method": "r²SCAN+rVV10", "program": "our DFT code", "energy_above_hull_meV_per_atom": 151, "magnetic_order": "none"}, "notes_on_the_results": {"notes": ["The remaining notes are on the crystal's structure and ground state.", "Its volume ends 6% smaller than in the measured structure from which it began. The calculation leaves out thermal and zero-point expansion."]}, "run_times": {"this_property": ["Our DFT code, r²SCAN+rVV10 single point with density of states (32 atoms, 80 k-points, 792-point k-mesh for the density of states): 52 s on 16 vCPUs (AMD EPYC)."]}}